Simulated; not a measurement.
{"formula": "Li3Pb2NpSe6", "space_group": "C2/m", "property": "relaxed structure and formation energy", "method": {"name": "r²SCAN+rVV10", "program": "dft", "known_error": "On compounds of Pa to Cm in our tests, with or without rVV10, it missed over 50 measured formation enthalpies by 0.07 to 0.08 eV per atom and 147 volumes by 2.2% on average."}, "notes": ["The values with spin–orbit coupling rest on a further run, with no atom moved and the spins started along c. All the others leave it out. With Pa to Cm we haven't tested the coupling's effect on the formation energy against measurement, and it can differ much between functionals and between programs.", "The hull is built from a list of measured and predicted phases of these elements, in the same method. Most of those were relaxed by a learned potential and then loosely by DFT, which in a few left the potential's cell as it was.", "In our tests the cohesive energies of Th to Cm missed by up to 1 eV per atom.", "Without spin–orbit coupling, which lowers free atoms of Tl, Pb, Bi and Po, the cohesive energy is too high.", "The states at the Fermi level are averaged over about 0.1 eV.", "A label such as Li1 counts that element's sites, in the structure's order.", "The formation energy is relative to bcc Li, fcc Pb, α-Np and trigonal Se.", "Our list of phases has no other structure of this formula, so none was compared.", "A partly filled 5f shell has several states in r²SCAN, and a calculation can end in one that is up to 0.1 eV per atom above the lowest, with another gap and another ranking of the magnetic orders.", "The moments on neptunium are the spins alone, without the orbital moment, which opposes the spin and is usually as large or larger. The real moments on neptunium, and their order, may be quite different, or they may vanish.", "Neptunium has no stable isotope, so this crystal is radioactive.", "r²SCAN+rVV10 can give a metal moments that are too large, or that the real one lacks, and can choose the wrong order."], "caution": "Some of these results are doubtful; see the notes after them.", "values": {"formation_energy_eV_per_atom": -1.125, "energy_above_hull_meV_per_atom": 48, "cohesive_energy_eV_per_atom": 3.81, "band_gap_eV": 0.0, "states_at_fermi_level_per_eV_per_atom": 0.3, "unenhanced_sommerfeld_coefficient_mJ_per_K2_per_mol_of_atoms": 0.72, "density_g_per_cm3": 6.65, "volume_Å3_per_atom": 23.85, "magnetic_order": "antiferromagnetic", "kind_of_order_is_decided_in_this_method": false, "net_moment_μB_per_formula_unit": 0.0, "formation_energy_with_spin_orbit_eV_per_atom": -1.088, "band_gap_with_spin_orbit_eV": 0.0, "states_at_fermi_level_with_spin_orbit_per_eV_per_atom": 0.31, "dimensions_of_bonding": 3, "is_polar": false, "nearest_neighbours_Å": {"Li–Se": 2.76, "Np–Se": 2.81, "Pb–Se": 2.97}, "neighbours": {"Li1": "6 Se (4 at 2.76 and 2 at 2.98 Å) [LiSe₆ octahedron, angles 84 to 96°]", "Li2": "6 Se (2 at 2.79, 2 at 2.83 and 2 at 2.88 Å) [LiSe₆ octahedron, angles 82 to 98°]", "Pb": "6 Se (2 at 2.97 and 4 at 3.00 Å) [PbSe₆ octahedron, angles 86 to 92°]", "Np": "6 Se (2 at 2.81 and 4 at 2.83 Å) [NpSe₆ octahedron]", "Se1": "1 Np at 2.81 Å, 3 Li (2 at 2.83 and 1 at 2.98 Å) and 2 Pb at 2.97 Å", "Se2": "3 Li (1 at 2.76, 1 at 2.79 and 1 at 2.88 Å), 1 Np at 2.83 Å and 2 Pb at 3.00 Å"}, "shortest_distances_of_other_pairs_Å": {"Li–Pb": 3.98, "Li–Np": 3.99}, "lowest_mixture_of_other_formulas": [{"formula": "Li2Se", "space_group": "Fm-3m", "share_of_atoms": 0.375, "formation_energy_eV_per_atom": -1.42, "structure_is_from": "the Materials Project"}, {"formula": "PbSe", "space_group": "Fm-3m", "share_of_atoms": 0.333, "formation_energy_eV_per_atom": -0.669, "structure_is_from": "the Materials Project"}, {"formula": "Np2Se5", "space_group": "P4_2/nmc", "share_of_atoms": 0.292, "formation_energy_eV_per_atom": -1.431, "structure_is_from": "the Materials Project"}], "energy_above_that_mixture_meV_per_atom": 48}, "structure": {"cell": {"a": 7.185, "b": 12.405, "c": 6.87, "beta": 110.78}, "sites": [["Li", "2a", 0, 0, 0], ["Li", "4g", 0, 0.3275, 0], ["Pb", "4h", 0, 0.1659, 0.5], ["Np", "2d", 0, 0.5, 0.5], ["Se", "4i", 0.2745, 0, 0.7609], ["Se", "8j", 0.247, 0.3425, 0.766]], "relaxed_in": "r²SCAN+rVV10", "before_relaxation": {"source": "a calculated one from the Alexandria database", "space_group": "C2/m", "cell": {"a": 7.29, "b": 12.866, "c": 6.839, "beta": 109.74}, "sites": [["Li", "2a", 0, 0, 0], ["Li", "4g", 0, 0.3555, 0], ["Pb", "4h", 0, 0.1716, 0.5], ["Np", "2d", 0, 0.5, 0.5], ["Se", "4i", 0.2687, 0, 0.7473], ["Se", "8j", 0.2338, 0.3497, 0.7615]]}}, "notes_on_the_results": {"notes": ["DFT reaches this structure both by itself and after a learned potential has taken the relaxation's first steps. No distortion of lower symmetry was looked for, except any that an order of spins or orbitals brings, so the crystal may be unstable against one.", "Through its 6 Se, each Li shares edges with 6 Li, 4 Pb and 2 Np, and corners with 4 Pb and 2 Np. Through its 6 Se, Pb shares edges with 6 Li, 3 Pb and 3 Np, and corners with 6 Li. Through its 6 Se, Np shares edges with 6 Li and 6 Pb, and corners with 6 Li.", "Its Fermi level lies about 0.4 eV below a gap of about 0.6 eV, with 2 holes between them for every 24 atoms. r²SCAN puts the filled 5f levels of neptunium too high and the empty ones too low, which can close a gap.", "Its orders lie further apart than couplings of spins could put them, mostly by their fillings of the 5f orbitals, so the order is in doubt."]}, "run_times": {"relaxation_and_ground_state": ["The learned potential PET-OMat, first guess at the structure, which DFT may not use (12 atoms): 9 s on 4 vCPUs (AMD EPYC).", "r²SCAN+rVV10 single point, 3 runs (12 atoms): from 27 s (80 k-points, light settings) to 2.9 min (36 k-points, spin-polarised) on 4 vCPUs (Intel Xeon), summing to 6.1 min.", "r²SCAN+rVV10 single point, 37 runs: from 15 s (12 atoms, 180 k-points, light settings) to 8.7 min (24 atoms, 40 k-points, spin-polarised, light settings) on 16 vCPUs, summing to 90 min.", "r²SCAN+rVV10 single point, 5 runs (24 atoms, spin-polarised): from 7.3 min (96 k-points, light settings) to 27 min (168 k-points) on 32 vCPUs, summing to 86 min.", "r²SCAN+rVV10 relaxation, 11 runs (spin-polarised): from 2.3 min (12 atoms, 36 k-points, 4 steps) to 22 min (24 atoms, 32 k-points, 12 steps) on 16 vCPUs, summing to 99 min.", "r²SCAN+rVV10 relaxation (24 atoms, 32 k-points, spin-polarised, 9 steps): 11 min on 32 vCPUs (AMD EPYC).", "r²SCAN+rVV10 relaxation, with its SCF unconverged (24 atoms, 32 k-points, spin-polarised): 6.8 min on 16 vCPUs (Intel Xeon).", "r²SCAN+rVV10 single point, with its SCF unconverged (24 atoms, 168 k-points, spin-polarised): 21 min on 16 vCPUs (Intel Xeon).", "r²SCAN+rVV10 single point with band energies (24 atoms, 168 k-points, bands at 232 k-points, spin-polarised): 34 min on 32 vCPUs (Intel Xeon).", "r²SCAN+rVV10 single point with density of states (24 atoms, 32 k-points, 256-point k-mesh for the density of states, spin-polarised): 19 min on 16 vCPUs (Intel Xeon).", "r²SCAN+rVV10+SOC single point with density of states (24 atoms, 32 k-points, 256-point k-mesh for the density of states): 24 min on 16 vCPUs (AMD EPYC).", "Together these used 139 vCPU-hours."]}}